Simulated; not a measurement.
{"formula": "Dy(OH)3", "space_group": "P6_3/m", "property": "Seebeck coefficient against doping and temperature", "of": {"carriers": "holes"}, "method": {"name": "Boltzmann equation at a constant relaxation time, on HSE06's bands without spin–orbit coupling, as our own script fitted them to its levels and r²SCAN's", "program": "Our DFT code and BoltzTraP2 26.3.1", "known_error": "In our only tests with gaps over 1 eV in r²SCAN, on three oxides and TiCoSb, whose gaps reach 2.2 eV, it fell short of all 14 measured coefficients, typically by a third. Those tests were with spin–orbit coupling."}, "notes": ["BoltzTraP2 interpolated the bands from 72 k-points that symmetry leaves distinct, and misses further points near the edges by about 1 meV.", "Each mass is that of one parabolic band with as many holes and the same conductivity or Seebeck coefficient.", "The values without an axis are for grains of all orientations side by side.", "While one sign of carrier conducts, the coefficient depends on how the relaxation time changes with energy, and not on its length. The second set of values has scattering in proportion to the density of states, which in doped crystals missed measurements by more, nearly always falling short, and sometimes had the wrong sign.", "Doping only moves the Fermi level in the static crystal's bands, which is crude at 10²¹ per cm³. Phonon drag and polarons are left out, and whether the crystal can be so doped or so heated isn't calculated.", "The remaining notes are on the crystal's structure and ground state.", "Dy is calculated as trivalent, with its 4f electrons held in the core, so their moment and levels are left out. Its PAW file is pslibrary's, regenerated with an added f projector that was set by agreement with VASP.", "The gap in r²SCAN is usually too narrow, but the 4f levels that are left out, above all Pr's and Tb's, can really lie inside a wide gap, and make the real one narrower still."], "caution": "Some of these results are doubtful; see the notes after them.", "structure": {"cell": {"a": 6.253, "c": 3.527}, "sites": [["Dy", "2c", "1/3", "2/3", 0.25], ["O", "6h", 0.3955, 0.0837, 0.25], ["H", "6h", 0.2762, 0.1381, 0.25]], "relaxed_in": "r²SCAN", "starting_structure": "a measured one from the Crystallography Open Database"}, "values": {"net_doping_per_cm3": [1e+18, 1e+19, 1e+20, 1e+21], "seebeck_coefficient_microvolt_per_K": {"300 K": [526, 330, 150, 57], "600 K": [634, 437, 248, 114], "900 K": [711, 513, 320, 157]}, "seebeck_coefficient_with_scattering_by_density_of_states_microvolt_per_K": {"300 K": [466, 271, 97, -2], "600 K": [557, 360, 169, 24], "900 K": [619, 421, 227, 62]}, "seebeck_coefficient_by_axis_microvolt_per_K": {"a": {"300 K": [535, 339, 161, 72], "600 K": [655, 458, 269, 129], "900 K": [730, 532, 338, 168]}, "c": {"300 K": [521, 324, 144, 42], "600 K": [620, 422, 232, 98], "900 K": [694, 496, 303, 146]}}, "conductivity_over_relaxation_time_1e18_per_ohm_m_s": {"300 K": [0.024, 0.23, 2.2, 14], "600 K": [0.019, 0.19, 1.8, 13], "900 K": [0.015, 0.15, 1.4, 12]}, "conductivity_over_relaxation_time_by_axis_1e18_per_ohm_m_s": {"a": {"300 K": [0.013, 0.13, 1.3, 11], "600 K": [0.012, 0.12, 1.2, 10], "900 K": [0.01, 0.1, 1.0, 9.0]}, "c": {"300 K": [0.044, 0.44, 4.0, 21], "600 K": [0.033, 0.33, 3.0, 19], "900 K": [0.024, 0.24, 2.3, 17]}}, "fermi_level_below_the_valence_band_top_eV": {"300 K": [-0.09, -0.03, 0.04, 0.2], "600 K": [-0.25, -0.13, 0.0, 0.18], "900 K": [-0.44, -0.27, -0.08, 0.14]}, "conductivity_mass_in_electron_masses": {"300 K": [1.2, 1.2, 1.3, 2.0], "600 K": [1.5, 1.5, 1.6, 2.1], "900 K": [1.9, 1.9, 2.0, 2.4]}, "seebeck_mass_in_electron_masses": {"300 K": [1.3, 1.3, 1.3, 1.9], "600 K": [1.5, 1.5, 1.6, 2.1], "900 K": [1.8, 1.8, 1.8, 2.2]}, "highest_power_factor_over_relaxation_time_1e10_W_per_m_K2_s": {"300 K": 4.9, "600 K": 17, "900 K": 29}, "doping_at_that_power_factor_per_cm3": {"300 K": 1e+20, "600 K": 1e+21, "900 K": 1e+21}, "seebeck_coefficient_at_that_power_factor_microvolt_per_K": {"300 K": 138, "600 K": 114, "900 K": 157}, "gap_of_these_bands_eV": 5.5}, "ground_state": {"method": "r²SCAN", "program": "our DFT code", "energy_above_hull_meV_per_atom": 0, "magnetic_order_without_4f_moments": "none"}, "notes_on_the_results": {"notes": ["The bands are r²SCAN's, corrected by a fit to HSE06's own levels at 60 k-points. Near the edges the fit misses a point that is left out of it by about 1 meV, on average.", "The bands have a gap of 5.50 eV, against a gap of 4.36 eV in r²SCAN. The 4f electrons of Dy are held in the core. That leaves out their moments, which would scatter the carriers, and their levels, which may lie in the gap and trap them.", "Within 0.3 eV of their top, the valence bands have maxima at Γ (one valley).", "These bands leave out spin–orbit coupling, which our DFT code can't give with the PAW files that we made to hold 4f in the core. It would change the coefficient wherever it splits or moves a band's edge. In VASP's r²SCAN, the bands have a gap of 4.32 eV with it, and a gap of 4.33 eV without.", "The highest power factor is sought among the dopings of 10¹⁷ to 10²¹ per cm³ that give the coefficient the carriers' own sign, and leave the Fermi level within 0.5 eV of the gap. At 600 and 900 K it is still rising at one of those limits.", "The remaining notes are on the crystal's structure and ground state.", "Learned potentials relaxed some other structures of this formula and put them higher, and DFT didn't calculate them, so one may still be lower."]}, "run_times": {"this_property": ["Our DFT code, r²SCAN single point with band energies, 3 runs (14 atoms, 112 k-points): from 4 s (bands at 12 k-points) to 9 s (bands at 44 k-points) on 4 vCPUs (AMD EPYC), summing to 18 s.", "Gaussian-process model of a hybrid's correction to the bands, 3 runs: 1 s each on 4 vCPUs (AMD EPYC), summing to 3 s.", "Our DFT code, HSE06 single point with band energies, 2 runs (14 atoms, 54 k-points, light settings): 87 s (bands at 20 k-points) and 2.1 min (bands at 28 k-points) on 16 vCPUs (AMD EPYC).", "BoltzTraP2, band interpolation and Boltzmann transport (14 atoms, 5 bands, 72 irreducible k-points): 4 s on 4 vCPUs (AMD EPYC).", "BoltzTraP2, band interpolation and search for valleys (14 atoms, 5 bands, 72 irreducible k-points): 2 s on 4 vCPUs (AMD EPYC).", "Together these used 59 vCPU-minutes."]}}